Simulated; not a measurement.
{"formula": "ZrCl3", "space_group": "P6_3/mcm", "property": "a structure, formation energy and energy above competing phases from up to four learned potentials", "method": {"name": "a look by learned potentials, starting from the crystal as relaxed in r²SCAN+rVV10", "program": "UPET 0.3.1; MACE 0.3.16; ASE 3.30", "run_in": "the learned potential PET-OMATPES", "as_run": ["Learned potentials relaxed the crystal again, with its symmetry kept, so the structure and all values here come from their relaxations and not from DFT's. They give no moments and no gap. This is PET-OMATPES's structure."], "in_general": "Up to four learned potentials, and not DFT, relax the crystal, its elements and its likeliest competing phases: PET-MAD 1.6 and PET-OMATPES, which learned r²SCAN, and PET-OMat and MACE-MPA-0, which learned PBE. The first that suits it gives the values. None has dispersion or tells magnetic orders apart. For nine in ten dense, nonmagnetic crystals, volume was within 1% of r²SCAN's, and energy above competing phases within 25 meV per atom. ASE relaxes each structure, and our own scripts compare their energies. A gas is taken as a solid, with a fixed correction to r²SCAN's gas in the potentials that learned that functional.", "caveats": ["This crystal's bonds form no network in three dimensions. If its parts are held together only weakly, the volume can be far off, since the energy then changes little with the gaps between them and no potential has dispersion.", "The ground state's runs didn't search the filling of the open d or f shell, so a state of lower energy, perhaps with a gap, may have been missed.", "This is the usual hexagonal ZrCl₃. We have no sound measured structure of a monoclinic one."]}, "notes": ["potential | learned from | space group | volume (Å³ per atom) | formation energy (eV per atom) | height above the lowest mixture (meV per atom) | height above the formula's lowest other listed structure (meV per atom)", "Fixed settings of the potentials' relaxations of a crystal and its competing phases, unless a run says otherwise: BFGS moves the atoms and the cell together, in steps of up to 0.15 Å, until the forces are under 0.003 eV/Å or ten energies in a row lie within 0.04 meV per atom. It stops after 300 steps, or fewer in a cell of over 20 atoms, and has then settled only if its energy moved by under 2 meV per atom in the last fifth of those steps."], "structure": {"cell": {"a": 6.343, "c": 6.018}, "sites": [["Zr", "2b", 0, 0, 0], ["Cl", "6g", 0.3236, 0, 0.25]], "relaxed_in": "r²SCAN+rVV10", "starting_structure": "a calculated one from the Materials Project"}, "values": {"volume_in_a_learned_potential_at_its_own_relaxed_structure_in_Å³_per_atom": 28.34, "formation_energy_in_a_learned_potential_at_its_own_relaxed_structures_in_eV_per_atom": -2.052, "energy_above_competing_phases_in_a_learned_potential_at_its_own_relaxed_structures_in_meV_per_atom": 9}, "notes_on_the_results": {"notes": ["Learned potentials relaxed the crystal again, with its symmetry kept, so the structure and all values here come from their relaxations and not from DFT's. They give no moments and no gap. This is PET-OMATPES's structure.", "Relaxed ZrCl₃: space group P6_3/mcm, 8 atoms in the primitive cell, 28.34 Å³ per atom, 2.89 g/cm³", "{\"group\": \"P6_3/mcm\", \"cell\": {\"a\": 6.592, \"c\": 6.024}, \"sites\": [[\"Zr\", \"2b\", 0, 0, 0], [\"Cl\", \"6g\", 0.312, 0, 0.25]]}", "Neighbours: Zr has 6 Cl at 2.55 Å and 2 Zr at 3.01 Å [ZrCl₆ octahedron]. Cl has 2 Zr at 2.55 Å (72° apart).", "The strongest bonds, judged by their lengths, form chains, and the shortest contact between those is Cl–Cl at 3.90 Å.", "PET-OMATPES | r²SCAN | P6_3/mcm | 28.34 | −2.052 | −16 | 9", "PET-OMat | PBE | P6_3/mcm | 32.98 | −1.750 | 7 | 11", "MACE-MPA-0 | PBE | P6_3/mcm | 38.87 | −1.760 | −24 | −22", "Each potential's energies are on its own scale. It relaxed the elements too, and the listed phases that were likeliest to compete: 5 compounds of other formulas and 2 other structures of this formula. In PET-OMATPES the energy above these competing phases is 9 meV per atom, which is the height above the lowest other listed structure.", "PET-MAD is left out, since it learned from calculations without spin. Given the above, the following numbers count as no result, and can be far off. PET-MAD gave a volume of 27.08 Å³ per atom, a formation energy of −2.063 eV per atom, a height of −7 meV per atom above the lowest mixture and a height of −9 meV per atom above the formula's lowest other listed structure.", "In each potential, the lowest mixture is 62% ZrCl₄ (space group P2/c) and 38% ZrCl₂ (from the Materials Project, space group R3m), by atoms. In PET-OMATPES, PET-OMat and MACE-MPA-0, the formula's lowest other listed structure is ZrCl₃ (from the Materials Project, space group C2/m). In PET-MAD, it is ZrCl₃ (from the Materials Project, space group P-1).", "In PET-OMat and MACE-MPA-0, which learned PBE, the volume is at least 16% larger than in PET-OMATPES, which learned r²SCAN, where about 2% is usual. This crystal's bonds form no network in three dimensions. If its parts are held together only weakly, the volume can be far off, since the energy then changes little with the gaps between them and no potential has dispersion.", "Relaxing the crystal took 12 steps in PET-OMATPES (from PET-MAD's result), 16 steps in PET-OMat and 22 steps in MACE-MPA-0."]}, "run_times": {"this_calculation": ["The learned potentials MACE-MPA-0, PET-MAD, PET-OMat and PET-OMATPES, relaxation in each, 13 runs: from 20 s (8 atoms) to 52 s (30 atoms) on 4 vCPUs (AMD EPYC), summing to 7.2 min."]}}